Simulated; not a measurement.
{"formula": "BaCu2GeSe4", "space_group": "I222", "property": "relaxed structure and formation energy", "method": {"name": "r²SCAN+rVV10", "program": "dft"}, "notes": ["A learned potential took the relaxation's first steps, and DFT finished it. No distortion of lower symmetry was looked for, except any that an order of spins or orbitals brings, so the crystal may be unstable against one.", "The hull is built from a list of measured and predicted phases of these elements, in the same method. Most of those were relaxed by a learned potential and then loosely by DFT, which in a few left the potential's cell as it was.", "In our tests the cohesive energies of 22 transition metals missed by 0.4 eV per atom on average, and a compound carries its elements' errors in proportion.", "The formation energy is relative to bcc Ba, fcc Cu, diamond Ge and trigonal Se.", "r²SCAN+rVV10 puts Cu's and Ag's filled d levels too high, so such a compound's gap is typically 0.6 to 1.1 eV too narrow, and can close."], "caution": "Some of these results are doubtful; see the notes after them.", "structure": {"cell": {"a": 6.514, "b": 7.543, "c": 8.254}, "sites": [["Ba", "2a", 0, 0, 0], ["Cu", "4j", 0, 0.5, 0.1586], ["Ge", "2c", 0, 0, 0.5], ["Se", "8k", 0.2133, 0.1788, 0.6665]], "relaxed_in": "r²SCAN+rVV10", "before_relaxation": {"source": "a calculated one from the Alexandria database", "space_group": "I222", "cell": {"a": 6.568, "b": 7.736, "c": 8.47}, "sites": [["Ba", "2a", 0, 0, 0], ["Cu", "4j", 0, 0.5, 0.1567], ["Ge", "2c", 0, 0, 0.5], ["Se", "8k", 0.214, 0.1757, 0.6667]]}}, "values": {"formation_energy_eV_per_atom": -0.801, "energy_above_hull_meV_per_atom": 51, "cohesive_energy_eV_per_atom": 3.97, "band_gap_eV": 0.27, "gap_is_direct": true, "least_direct_gap_eV": 0.27, "density_g_per_cm3": 5.35, "volume_Å3_per_atom": 25.35, "magnetic_order": "none", "dimensions_of_bonding": 3, "is_polar": false, "nearest_neighbours_Å": {"Cu–Se": 2.3, "Ge–Se": 2.37, "Ba–Se": 3.35}, "neighbours": {"Ba": "8 Se (4 at 3.35 and 4 at 3.37 Å)", "Cu": "4 Se (2 at 2.30 and 2 at 3.14 Å, the nearest two 177° apart) and 1 Cu at 2.62 Å [CuSe₄, with angles of 84, 95, 125 and 177°; 2 more Se at 3.54 Å]", "Ge": "4 Se at 2.37 Å [GeSe₄ tetrahedron]", "Se": "2 Cu at 2.30 and 3.14 Å, 1 Ge at 2.37 Å and 2 Ba at 3.35 and 3.37 Å"}, "shortest_distances_of_other_pairs_Å": {"Cu–Ge": 3.51, "Ba–Cu": 3.99}, "lowest_mixture_of_other_formulas": [{"formula": "Cu3GeSe4", "space_group": "I-42m", "share_of_atoms": 0.5, "formation_energy_eV_per_atom": -0.299, "structure_is_from": "OQMD"}, {"formula": "Ba2GeSe4", "space_group": "P2_1/m", "share_of_atoms": 0.438, "formation_energy_eV_per_atom": -1.604, "structure_is_from": "the Materials Project"}, {"formula": "Cu", "share_of_atoms": 0.062}], "energy_above_that_mixture_meV_per_atom": 51}, "measured": ["Measured on BaCu2GeSe4 (P31): band gap 1.91 eV (powder, optical).", "Measured on BaCu2GeSe4 (P3121): band gap 1.88 eV (powder).", "Measured on Cu2BaGeSe4 (trigonal, P31): band gap 1.88 eV (single crystal).", "Measured on Cu2BaGeSe4 (trigonal, P31): density 5.451 g/cm³ (from X-ray cell).", "Measured on Cu2BaGeSe4 (trigonal, P31): density 5.462 g/cm³ (single crystal, from X-ray cell).", "Measured on BaCu2GeSe4 (P3121): optical gap 1.91 eV (at an unstated temperature)."], "notes_on_the_results": {"notes": ["With a gap as narrow as this crystal's, r²SCAN+rVV10 can put the wrong valley lowest, as it does in Ge.", "Through its 8 Se, Ba shares edges with 8 Cu and 2 Ge, and corners with 8 Ba and 4 Ge. Through its 4 Se, Cu shares edges with 4 Ba, and corners with 4 Cu (Cu–Se–Cu 145°) and 4 Ge. Through its 4 Se, Ge shares edges with 2 Ba, and corners with 4 Ba and 8 Cu.", "Another structure of this formula, one from the Materials Project in space group P3_121, lies 40 meV per atom below the crystal. That structure has a formation energy of −0.841 eV per atom and 24.6 Å³ per atom, and is listed with 24 atoms in its primitive cell. On its own mesh of k-points, that structure's gap is 0.9 eV in r²SCAN+rVV10 (a full calculation, which looks between those k-points, may find it up to 1 eV narrower, or closed). The Materials Project or the COD lists a sample in that space group.", "No moments survive from a start with parallel spins.", "The band gap is direct, at the zone-boundary point k = (0, 0, 1). Here k is in the reciprocal axes of the conventional cell."], "on_the_method": {"known_error": "On compounds with a large volume per atom in our tests, it missed measured formation enthalpies by 0.06 eV per atom and volumes by 1.7% on average. Its competing phases and elements may have used any of our builds. Put on one zero, their energies agreed within 0.13 meV per atom in nine of ten, but about one magnetic run in fifty ended in another state."}}, "run_times": {"relaxation_and_ground_state": ["The learned potential PET-MAD, first guess at the structure, which DFT may not use (8 atoms): 14 s on 4 vCPUs (Intel Xeon).", "r²SCAN+rVV10 single point, 4 runs (8 atoms): from 9 s (4×4×4 k-mesh, light settings) to 24 s (6×6×6 k-mesh) on 4 vCPUs (AMD EPYC), summing to 62 s.", "r²SCAN+rVV10 relaxation (8 atoms, 96 k-points, 6 steps): 12 s on 16 vCPUs (AMD EPYC).", "r²SCAN+rVV10 single point with band energies (8 atoms, 5×5×5 k-mesh, bands at 102 k-points): 11 s on 16 vCPUs (AMD EPYC).", "r²SCAN+rVV10 single point with band energies (8 atoms, 5×5×5 k-mesh, bands at 4 k-points): 16 s on 4 vCPUs (AMD EPYC).", "Together these used 12 vCPU-minutes."]}}